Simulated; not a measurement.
{"formula": "ZrTe3O8", "space_group": "Ia-3", "property": "the electronic and static permittivities, Born charges and optical vibrations at Γ", "method": {"name": "the dielectric response, starting from the crystal as relaxed in r²SCAN+D4", "program": "our DFT code", "run_in": "r²SCAN+D4", "as_run": ["Our DFT code calculated the response to a field by perturbation theory in r²SCAN, and the vibrations at Γ from displacements in r²SCAN+D4, for the relaxed crystal."], "by_quantity": ["birefringence: r²SCAN, of the electrons alone, at long wavelengths; in size", "electronic permittivity: r²SCAN", "refractive index: r²SCAN, of the electrons alone, at long wavelengths"], "in_general": "Perturbation theory gives the electronic permittivity and, except in most magnets, the Born charges. Where it can't take the ground state's functional, another stands in. Harmonic vibrations give the ions' part. Against measurements, r²SCAN's electronic permittivity was typically 5% off (HSE06's 2%), at worst 31% high or 66% low, and the top frequency 3%. Across 120 crystals, r²SCAN's static permittivity was typically 4% off below 20, and 21% above. Our DFT code gives the electrons' response and force constants. A repeat uses VASP. Our own scripts take slopes where runs give only forces or Berry phases, impose symmetry and sum rules, find the modes, and apply Gonze and Lee's formulas."}, "notes": ["Our DFT code calculated the response to a field by perturbation theory in r²SCAN, and the vibrations at Γ from displacements in r²SCAN+D4, for the relaxed crystal."], "caution": "Some of these results are doubtful; see the notes after them.", "structure": {"cell": {"a": 11.286}, "sites": [["Zr", "8a", 0, 0, 0], ["Te", "24d", 0.2074, 0, 0.25], ["O", "16c", 0.1677, 0.1677, 0.1677], ["O", "48e", 0.0646, 0.1377, 0.6036]], "relaxed_in": "r²SCAN+D4", "starting_structure": "a measured one from the Crystallography Open Database"}, "values": {"electronic_permittivity": "4.45 (in r²SCAN)", "static_permittivity": null, "refractive_index": "2.109 (in r²SCAN)", "birefringence": "0 (in r²SCAN)", "lowest_optical_vibration_at_Γ_in_cm⁻¹": -60, "highest_vibration_at_Γ_without_the_longitudinal_shift_in_cm⁻¹": 876, "highest_vibration_at_Γ_with_the_longitudinal_shift_in_cm⁻¹": 876}, "notes_on_the_results": {"notes": ["Electronic permittivity ε∞, with the ions held: 4.45. Well below the gap and above the vibrations, the mean gives a refractive index of 2.109.", "Born charges in e, as means over directions: Zr +6.11, Te +4.31 (principal values +2.84, +3.65 and +6.45), O1 −2.56 (principal values −3.35, −3.35 and −0.97), O2 −2.32 (principal values −4.07, −1.85 and −1.04).", "The static permittivity is too unsure to count as a result. A vibration at Γ is imaginary, at 60i cm⁻¹, so in r²SCAN+D4 the crystal would distort, unless zero-point motion or heat holds it. The ions' response holds only at a minimum. Moving the atoms along the vibration at 60i cm⁻¹ would lower the space group to Iba2 or R3, or further, depending on how its components are combined. From the electrons and the real vibrations alone, the static permittivity would be 18.7.", "Optical vibrations at Γ, without the longitudinal shift, run from 60i to 876 cm⁻¹, and number 141. Other imaginary ones lie at 58i cm⁻¹. The lowest one's kinetic energy is 85% Te, and the highest one's 95% O. With the field that a long polar wave brings, the polar vibrations reach 818 cm⁻¹ at most, so the highest frequency is still the 876 of one that isn't polar."], "on_the_method": {"caveats": ["The static permittivity is too unsure to count as a result. A vibration at Γ is imaginary, at 60i cm⁻¹, so in r²SCAN+D4 the crystal would distort, unless zero-point motion or heat holds it.", "Other imaginary ones lie at 58i cm⁻¹."]}}, "run_times": {"this_calculation": ["Our DFT code, r²SCAN+D4 finite-difference Γ-point phonons with their ground state (48 atoms, 3×3×3 k-mesh): 4.5 min on 16 vCPUs (Intel Xeon).", "Our DFT code, r²SCAN DFPT permittivity and Born charges with their ground state (48 atoms, 3×3×3 k-mesh, 3×3×3 k-mesh for the density and further k-points of its own for the field's response): 23 s on 16 vCPUs (AMD EPYC).", "Together these used 78 vCPU-minutes."]}}